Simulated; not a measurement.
{"fragment": "Al(acac)(CH3)2", "formula": "AlC7H13O2", "abbreviations": {"acac": "acetylacetonate, C5H7O2"}, "face": "IrAl(110)", "about": "Part of a network of reactions for the thermal atomic layer deposition of IrAl on itself. The slab was cut from the crystal at rev-vdW-DF2's lattice (a = 3.006 Å), and is 6.5 Å thick, with its lowest 50% of atoms held and Al and Ir outermost. In rev-vdW-DF2 it had the lowest surface energy, by only 1 to 3%, of 8 endings of 5 low-index faces that aren't polar, each in its smallest cell, at chemical potentials midway between those of the film's equilibria with its two neighbouring solids. In rev-vdW-DF2's tests of this slab with Cl, CO and an adatom, a finer k-mesh than the energies' moved an energy of adsorption by up to 0.04 eV (2.2%), a wider cell (where the site was the same) by 0.02 eV (1.0%), and more held layers by 0.08 eV (4.1%), where the percentages are of those energies' mean size.", "method": "Plane-wave PAW DFT. rev-vdW-DF2 made the structures and vibrations, from starts that learned potentials proposed, and r²SCAN+rVV10, optB88-vdW and RPBE are single points on those structures. optB88-vdW is close kin to rev-vdW-DF2, so their agreement shows little, and RPBE has no dispersion, so it binds large fragments too weakly. A star marks what is adsorbed. Each fragment is alone in its cell on a clean face, where a film that grows is crowded and rough. Energies are electronic, with no zero-point energy unless they say so. The slab is Al56Ir56, with its lowest 56 atoms held, in a cell of 1.79 nm² by 25 Å, with a dipole correction. Its k-mesh is 2×2 shifted for structures and 2×2 shifted for energies, which are extrapolated from a Gaussian smearing of 0.2 eV. Each energy had a search for lower electronic states. rev-vdW-DF2's also tested for a magnet, and the other methods have spin only where it found one. Free molecules and solids were relaxed in rev-vdW-DF2 too, in cells and meshes of their own, and each method has one cutoff for them and the slab. Atoms count as bonded within 1.22 times the sum of their covalent radii plus 0.1 Å, and hollows of different stacking aren't told apart. Wavenumbers are with the slab held still, so by the reduced mass the stretch of a bond to one of its atoms is too low, by up to about half where that atom is much the lighter.", "search": "The learned potential PET-MAD relaxed 112 starts, which were made by docking it at random sites. It then tried 96 changes to the lowest. Another learned potential relaxed 144 more starts. DFT relaxed 5 of the proposed structures.", "known_errors": ["Against 9 binding energies of H, O and small molecules on Ru, Rh and Ir, derived from measurements, the mean absolute error was 0.33 eV (29% of the mean size) in rev-vdW-DF2, 0.49 (43%) in r²SCAN+rVV10, 0.33 (29%) in optB88-vdW and 0.29 (25%) in RPBE. In rev-vdW-DF2, all of them were too strong. RPBE's error is mostly that of NH₃ and two alkanes, which it binds too weakly or not at all. In rev-vdW-DF2, 7 differences between them of over 0.2 eV (0.61 on average) were 25% off, and 100% had the right sign. So rev-vdW-DF2 missed our pass mark (0.2 eV and 25%, with differences under 50% off and 85% right in sign). Trends between faces are barely tested. No measured case had a halogen, a precursor or a large ligand, or was on Mo or a compound.", "In all 26 whole reactions that were checked against tabulated enthalpies (of metal halides, carbonyls and RuO₄), all four methods put the way from the gaseous precursor to the film too far uphill, by a mean 1.6 to 1.9 eV a molecule (47% to 57% of the mean size). Their spread doesn't show this error, and how it's shared among the steps is unknown.", "A random 75 early fragments were searched again, about three times as hard and from another seed. In rev-vdW-DF2 that found a state over 0.1 eV lower (3% of a mean formation energy) in 6 of them, by at most 0.8 eV. The larger ones among them had had about 50 to 65 starts on PET-MAD, where later ones have 112."], "first_starts_that_became_something_else_on_PET-MAD": {"Al(acac)(CH3)* + CH3*": 29, "Al(CH3C(O)CC(CH3)O)(CH3)2* + H*": 2, "AlH(CH3C(O)CC(CH3)O)(CH3)* + CH3*": 1}, "adsorption_energy_eV": {"reaction": "Al(acac)(CH3)2(g) → Al(acac)(CH3)2*", "rev-vdW-DF2": -1.91, "r²SCAN+rVV10": -2.34, "optB88-vdW": -1.79, "RPBE": 0.51, "range": "2.85 eV, 174% of their mean size (0.55 eV without RPBE)", "signs": "differ, but only by RPBE's"}, "formation_energy_eV": {"reaction": "Al(solid) + 7 CH4(g) + 2 H2O(g) → Al(acac)(CH3)2* + 9.5 H2(g)", "rev-vdW-DF2": 2.76, "r²SCAN+rVV10": 3.03, "optB88-vdW": 2.52, "RPBE": 6.3, "range": "3.78 eV, 103% of their mean size (0.51 eV without RPBE)", "signs": "agree"}, "desorption": {"about": "Whole, by detailed balance with an ideal gas, assuming that every collision sticks with no barrier, on 15 sites a nm². It may react sooner. The adsorbate's atoms vibrate harmonically on a rigid slab, with imaginary modes and those under 50 cm⁻¹ raised to that, which understates the entropy of what is loosely bound.", "°C": [200, 300, 400], "rev-vdW-DF2_zero_point_change_on_adsorbing_eV": 0.05, "free_energy_of_adsorption_at_10_Pa_eV": {"rev-vdW-DF2": [-0.13, 0.25, 0.62], "r²SCAN+rVV10": [-0.56, -0.19, 0.18], "optB88-vdW": [-0.01, 0.37, 0.74]}, "log10_rate_constant_per_s": {"rev-vdW-DF2": [2.5, 5.9, 8.3], "r²SCAN+rVV10": [-2.1, 2.1, 5.1], "optB88-vdW": [3.7, 7.0, 9.2], "range": [5.8, 4.9, 4.1]}, "unbound_at_this_structure_or_too_weakly_bound_for_a_rate_in": ["RPBE"]}, "in_rev-vdW-DF2": {"bonded": "Al to 2 Al and 1 Ir; C to 1 Al and 1 Ir; H to 1 Al; C to 1 Ir (×3); O to 1 Al (×2)", "bonds_to_the_slab_Å": {"Al1–Ir(s)": [2.56], "Al1–Al(s)": [2.76, 3.0], "C6–Ir(s)": [2.26], "C6–Al(s)": [2.37], "H8–Al(s)": [1.97], "C14–Ir(s)": [2.2], "O15–Al(s)": [1.96], "C16–Ir(s)": [2.21], "C18–Ir(s)": [2.18], "O23–Al(s)": [1.85]}, "own_bonds_Å": {"Al1–C2": 1.96, "C10–C14": 1.51, "Al1–O15": 1.85, "C14–O15": 1.43, "C14–C16": 1.44, "C16–C18": 1.5, "C18–C19": 1.52, "Al1–O23": 1.83, "C18–O23": 1.46}, "bader_charge_e": -0.87, "bader_charges_e": {"Al1": 2.33, "C2": -0.7, "C6": -0.36, "C10": 0.04, "C14": 0.36, "O15": -1.41, "C16": -0.1, "C18": 0.32, "C19": 0.04, "O23": -1.43}, "work_function_eV": {"clean": 5.18, "with_it": 4.62}, "d_band_centre_of_the_bonded_atoms_when_clean_eV": -1.7, "largest_move_of_a_slab_atom_Å": 0.33, "wavenumbers_cm-1": "81 112 126 130 147 150 168 194 212 223 252 259 263 283 296 301 315 338 379 391 393 470 514 537 554 585 640 657 679 704 749 773 797 840 910 938 997 1012 1016 1040 1111 1152 1191 1236 1301 1351 1353 1378 1384 1405 1406 1413 1420 1422 1424 1466 2686 2903 2903 2926 2927 2962 2992 2997 3000 3007 3014 3017 3030", "poses_and_their_eV_above_it_on_the_structures_mesh": [["Al to 2 Al and 1 Ir; C to 1 Al and 1 Ir; H to 1 Al; C to 1 Ir (×3); O to 1 Al (×2)", 0.0], ["Al to 2 Al and 1 Ir; C to 1 Al and 1 Ir; C to 1 Ir (×3); O to 1 Al (×2)", 0.12], ["Al to 1 Al and 1 Ir; C to 1 Al and 1 Ir; H to 1 Al; C to 1 Ir (×2); O to 1 Al", 0.16], ["C to 1 Al and 1 Ir; O to 1 Al (×2); C to 1 Ir (×2)", 0.22]], "structure_Å": "Al1 0.00 0.00 2.20; C2 -0.51 0.26 4.07; H3 -1.60 0.34 4.19; H4 -0.20 -0.63 4.64; H5 -0.06 1.14 4.56; C6 -0.43 2.53 1.87; H7 -1.31 2.25 2.48; H8 -0.57 3.64 1.84; H9 0.48 2.44 2.48; C10 3.58 -1.70 2.84; H11 4.32 -0.98 2.46; H12 4.03 -2.70 2.86; H13 3.32 -1.41 3.88; C14 2.32 -1.66 2.01; O15 1.81 -0.33 1.98; C16 1.49 -2.84 1.97; H17 1.96 -3.71 2.44; C18 0.01 -2.99 1.82; C19 -0.64 -3.69 3.01; H20 -0.23 -4.70 3.13; H21 -0.47 -3.11 3.93; H22 -1.73 -3.78 2.85; O23 -0.57 -1.66 1.67; Al(s) 2.18 0.32 0.17; Al(s) -0.47 -1.37 -0.15; Ir(s) -0.29 1.27 0.00; Al(s) -0.31 3.84 -0.10; Ir(s) 2.33 -2.45 -0.05; Ir(s) -0.20 -4.01 -0.10"}, "notes_on_the_results": {"doubts": ["It is 0.12 eV higher in rev-vdW-DF2 in the lowest pose found with no bond past the usual limit."]}, "run_times": ["a search for a fragment's poses with the learned potential PET-MAD (135 atoms): 1,045 s on 16 vCPUs (Intel Xeon).", "relaxations with a learned potential, and not DFT (135 atoms): 25 s on one shared H100.", "rev-vdW-DF2 relaxation of a slab, 6 runs (112 to 135 atoms): 81 to 698 s each on 16 vCPUs (AMD EPYC, Intel Xeon).", "rev-vdW-DF2 single point on a slab, with a search for lower electronic states, 3 runs (112 to 135 atoms): 57 to 543 s each on 16 vCPUs (AMD EPYC).", "r²SCAN+rVV10 single point on a slab, with a search for lower electronic states, 2 runs (112 to 135 atoms): 245 to 314 s each on 16 vCPUs (AMD EPYC).", "optB88-vdW single point on a slab, with a search for lower electronic states, 2 runs (112 to 135 atoms): 65 to 75 s each on 16 vCPUs (AMD EPYC).", "RPBE single point on a slab, with a search for lower electronic states, 2 runs (112 to 135 atoms): 37 to 50 s each on 16 vCPUs (AMD EPYC).", "rev-vdW-DF2 force constants of an adsorbate by finite differences in the DFT code, 4 runs (135 atoms): 1,019 to 1,112 s each on 16 vCPUs (AMD EPYC)."]}